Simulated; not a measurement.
{"formula": "La4PtCu3", "space_group": "Pmm2", "property": "electric field gradients and quadrupole couplings", "method": {"name": "r²SCAN", "program": "dft", "known_error": "These runs use the DFT code's usual PAW data, as the ground state did."}, "notes": ["The gradients are for atoms at rest. Vzz is the tensor's principal value of largest size. A coupling is the size of eQVzz/h, for the isotope's tabulated quadrupole moment Q (Stone, IAEA, INDC(NDS)-0833, 2021). A site's number counts its element's sites in the structure's order.", "Spin–orbit coupling is left out, which can move the gradients at and beside Pt. In our tests it moved some heavy elements' by next to nothing, and Bi's in Bi₂Se₃ by over half.", "We haven't compared a gradient at Pt with measurement, so the known error doesn't cover it.", "The gradients are those of the magnetic state, whose order, uneven filling of the orbitals or slight distortion can give a site a gradient or an asymmetry that the structure's symmetry forbids. Where it makes a site's atoms differ, the largest is given. An NQR line leaves out the hyperfine field of that order, which would split it."], "caution": "Some of these results are doubtful; see the notes after them.", "structure": {"cell": {"a": 4.012, "b": 4.599, "c": 10.94}, "sites": [["La", "1a", 0, 0, 0], ["La", "1b", 0, 0.5, 0.2771], ["La", "1c", 0.5, 0, 0.5048], ["La", "1d", 0.5, 0.5, 0.7761], ["Pt", "1a", 0, 0, 0.7177], ["Cu", "1b", 0, 0.5, 0.5682], ["Cu", "1c", 0.5, 0, 0.2015], ["Cu", "1d", 0.5, 0.5, 0.0732]], "relaxed_in": "r²SCAN", "starting_structure": "a calculated one from the Alexandria database"}, "values": {"sites": {"La1": {"Vzz_1e21_V_per_m2": -4.76, "asymmetry": 0.13, "isotope": "139La", "quadrupole_coupling_size_MHz": 23.7, "highest_NQR_line_MHz": 5.08}, "La2": {"Vzz_1e21_V_per_m2": -5.66, "asymmetry": 0.84, "isotope": "139La", "quadrupole_coupling_size_MHz": 28.2, "highest_NQR_line_MHz": 5.58}, "La3": {"Vzz_1e21_V_per_m2": 3.58, "asymmetry": 0.44, "isotope": "139La", "quadrupole_coupling_size_MHz": 17.8, "highest_NQR_line_MHz": 3.74}, "La4": {"Vzz_1e21_V_per_m2": 9.67, "asymmetry": 0.06, "isotope": "139La", "quadrupole_coupling_size_MHz": 48.2, "highest_NQR_line_MHz": 10.3}, "Pt": {"Vzz_1e21_V_per_m2": 17.7, "asymmetry": 0.91, "Vzz_axis": "along a"}, "Cu1": {"Vzz_1e21_V_per_m2": -3.44, "asymmetry": 0.86, "isotope": "63Cu", "quadrupole_coupling_size_MHz": 18.3, "highest_NQR_line_MHz": 10.2}, "Cu2": {"Vzz_1e21_V_per_m2": -4.41, "asymmetry": 0.8, "isotope": "63Cu", "quadrupole_coupling_size_MHz": 23.5, "highest_NQR_line_MHz": 12.9}, "Cu3": {"Vzz_1e21_V_per_m2": -4.36, "asymmetry": 0.76, "isotope": "63Cu", "quadrupole_coupling_size_MHz": 23.2, "highest_NQR_line_MHz": 12.7}}}, "ground_state": {"method": "r²SCAN", "program": "dft", "energy_above_hull_meV_per_atom": 30, "magnetic_order": "ferromagnetic", "kind_of_order_is_decided_in_this_method": false}, "notes_on_the_results": {"notes": ["By Löwdin's projections in the DFT code, Pt's d orbitals hold 8.99 electrons, and dxy + dx²−y² − (dxz + dyz)/2 − dz² is −0.03, with z along the axis of Vzz. These counts move charge from anions to cations, so they compare only between sites with like neighbours, and to about 0.03 electron. A positive imbalance makes Vzz more positive, but uneven p orbitals, which aren't counted, often outweigh it.", "The gradient at Pt is what is left of large parts that cancel.", "At La1, La2, La3, La4, Cu1, Cu2 and Cu3, a coarser mesh of k-points may change the gradient by up to a quarter, or by 0.04 × 10²¹ V/m² where it is small.", "Where the asymmetry is near 1, Vzz's sign and axis say little.", "The remaining notes are on the crystal's structure and ground state.", "The magnetic order is undecided, since a rougher run with opposed spins, which are slight within the atomic spheres, ended near or below parallel spins and wasn't followed up. DFT often gives a metal weak moments that the real one lacks, so this one's may not be real."]}, "run_times": {"this_property": ["r²SCAN single point with electric field gradients (8 atoms, 1,950 k-points, spin-polarised): 4.1 min on 16 vCPUs (Intel Xeon).", "r²SCAN single point with electric field gradients on a coarser k-mesh as a check (8 atoms, 880 k-points, spin-polarised): 92 s on 16 vCPUs (Intel Xeon).", "r²SCAN single point (8 atoms, 432 k-points, spin-polarised): 90 s on 16 vCPUs (AMD EPYC).", "Together these used 1.9 vCPU-hours."]}}